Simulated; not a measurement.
{"formula": "CdIn2O4", "space_group": "Fd-3m", "property": "relaxed structure and ground state", "method": {"name": "optB88-vdW", "program": "VASP 6.6.1", "in_general": "The crystal is relaxed with density functional theory in VASP, a plane-wave PAW code, using optB88-vdW, a nonlocal van der Waals functional, with spin. DFT starts from a learned potential's guess (PET-MAD or PET-OMat) where that lies near the starting structure, and from the starting structure too where the guess goes far. A few collinear magnetic orders are tried wherever a moment survives, and the relaxation keeps the starting symmetry unless such an order lowers it. All this is at 0 K, for perfectly ordered crystals, without zero-point energy, spin–orbit coupling or a Hubbard U. VASP gives the energies, forces and stresses, and our own optimiser moves the atoms and the cell, with the stress corrected for the finite cutoff.", "caveats": ["It is calculated as a normal spinel, with all the Cd on the tetrahedral sites. Real samples can be partly inverted."]}, "structure": {"origin_choice": 2, "cell": {"a": 9.274}, "sites": [["Cd", "8a", 0.125, 0.125, 0.125], ["In", "16d", 0.5, 0.5, 0.5], ["O", "32e", 0.2629, 0.2629, 0.2629]], "relaxed_in": "optB88-vdW", "starting_structure": "a measured one from the Crystallography Open Database", "before_relaxation": {"space_group": "Fd-3m", "origin_choice": 2, "cell": {"a": 9.166}, "sites": [["Cd", "8a", 0.125, 0.125, 0.125], ["In", "16d", 0.5, 0.5, 0.5], ["O", "32e", 0.26, 0.26, 0.26]]}}, "values": {"volume_Å3_per_atom": 14.24, "density_g_per_cm3": 6.76, "formation_energy_eV_per_atom": -1.632, "band_gap_eV": 0.96, "least_direct_gap_eV": 1.02, "magnetic_order": "none"}, "measured": ["Measured at an unlisted temperature: a = 9.166 Å (Zeitschrift für Kristallographie 140, 410, 1974; COD 8104161). The relaxed volume is 3.6% larger. In the measured cell, the relaxed fractional coordinates put every atom within 0.05 Å of its measured place."], "notes_on_the_results": {"notes": ["Relaxed CdIn₂O₄: space group Fd-3m, 14 atoms in the primitive cell, 14.24 Å³ per atom, 6.76 g/cm³", "Neighbours: Cd has 4 O at 2.21 Å [CdO₄ tetrahedron]. In has 6 O at 2.21 Å [InO₆ octahedron, angles 84 to 96°]. O has 3 In at 2.21 Å and 1 Cd at 2.21 Å. The shortest In–In distance is 3.28 Å and Cd–In 3.84 Å.", "Formation energy: −1.632 eV per atom, from hcp Cd (space group P6_3/mmc), tetragonal In (space group I4/mmm) and O₂ molecules.", "Magnetism: no moments survive from a start with parallel spins.", "Band gap (optB88-vdW): 0.96 eV, indirect, from L to Γ. The least direct gap is 1.02 eV, at Γ."]}, "run_times": {"this_calculation": ["VASP, optB88-vdW single point, 3 runs (14 atoms): from 40 s (3×3×3 k-mesh, spin-polarised, light settings) to 72 s (128 k-points) on 16 vCPUs, summing to 2.8 min.", "The learned potential PET-OMat, finite-difference Hessian to precondition DFT's relaxation (14 atoms): 13 s on 4 vCPUs (AMD EPYC).", "VASP, optB88-vdW relaxation (14 atoms, 4×4×4 k-mesh, 3 steps): 3.0 min on 16 vCPUs (Intel Xeon).", "VASP, optB88-vdW single point with band energies (14 atoms, 5×5×5 k-mesh, bands at 46 k-points): 2.7 min on 16 vCPUs (Intel Xeon).", "Together these used 2.3 vCPU-hours."]}}